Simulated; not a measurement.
{"formula": "MnTi3S6", "space_group": "R-3", "property": "plasma frequency and Fermi velocity", "method": {"name": "r²SCAN", "program": "The DFT code and BoltzTraP2 26.3.1", "known_error": "In our tests on 28 metals, its plasma frequencies missed the measured ones by 13% in the median and were mostly too high, most of all in the magnets Fe and FeSn, at 1.7 and 2.6 times the measured."}, "notes": ["BoltzTraP2 interpolated the bands from 226 irreducible k-points. The sums over the Fermi surface are at 300 K, without spin–orbit coupling. The plasma frequency is Drude's, unscreened. All electrons are taken to have one mean free path λ, which isn't calculated. Correlations that make electrons heavier are left out.", "These are the figures of the magnetic order that is given, and can change much with that order.", "The remaining notes are on the crystal's structure and ground state.", "Without a U, r²SCAN can turn an insulating sulfide or selenide with moments into a metal, as r²SCAN did GaV₄S₈ in our tests, though most such metals had no gap in HSE06 either.", "r²SCAN can give a metal moments that are too large, or that the real one lacks, and can choose the wrong order."], "values": {"plasma_frequency_eV": 2.29, "rms_fermi_velocity_1e5_m_per_s": 2.86, "resistivity_times_mean_free_path_1e-16_ohm_m2": 28.3, "lowest_plasma_frequency_eV": 1.22, "highest_plasma_frequency_eV": 2.68, "resistivity_times_mean_free_path_along_best_axis_1e-16_ohm_m2": 21.4, "resistivity_times_mean_free_path_along_worst_axis_1e-16_ohm_m2": 80.7, "spin_polarisation_of_current_percent": -65}, "structure": {"cell": {"a": 5.954, "c": 17.903}, "sites": [["Mn", "3a", 0, 0, 0], ["Ti", "3b", 0, 0, 0.5], ["Ti", "6c", 0, 0, 0.1698], ["S", "18f", 0.0026, 0.3331, 0.0865]], "relaxed_in": "r²SCAN", "starting_structure": "a calculated one from the Alexandria database"}, "ground_state": {"method": "r²SCAN", "program": "dft", "energy_above_hull_meV_per_atom": 0, "magnetic_order": "ferrimagnetic"}, "notes_on_the_results": {"notes": ["The plasma frequency is 2.68 eV in the ab plane and 1.22 along c, with a root mean square of 2.29.", "The resistivity times λ is 21.4 × 10⁻¹⁶ Ω m² in the ab plane and 80.7 along c, with a harmonic mean of 28.3.", "The mean plasma frequency is 0.96 eV for the majority spin and 2.08 eV for the minority spin, which add in squares. In these sums the two spins have 0.07 and 0.38 states per eV and atom, with root-mean-square velocities of 3.02 and 2.83 × 10⁵ m/s. With one relaxation time, the current's spin polarisation is 65%, in favour of the minority spin."]}, "run_times": {"this_property": ["r²SCAN single point with band energies, 3 runs (10 atoms, 1,024 k-points, spin-polarised): from 24 s (bands at 78 k-points) to 53 s (bands at 320 k-points) on 16 vCPUs (AMD EPYC), summing to 1.9 min.", "BoltzTraP2, band interpolation and Boltzmann transport, 2 runs (10 atoms, 8 bands): 4 s (78 irreducible k-points) and 4 s (226 irreducible k-points) on 4 vCPUs (AMD EPYC).", "Together these used 31 vCPU-minutes."]}}